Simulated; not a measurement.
{"formula": "HfTiZn6", "space_group": "P-6m2", "property": "Bader charges", "method": {"name": "r²SCAN, with Bader's analysis of the density", "program": "our DFT code", "known_error": "In our tests on over 100 crystals, our DFT code's and VASP's mean charges of an element differed by 0.01 e in the median, and by about 0.3 e at most, in perchlorates, where our DFT code's match a calculation with all the electrons."}, "notes": ["A Bader charge is not an oxidation state: in a salt it's usually smaller, and in an alloy it also counts how the atoms share the space.", "Our own script averages the atoms' charges, and gives any maximum of the density on a bond between two like atoms of a non-metal or metalloid to those atoms.", "Electrons between the atoms, as in an electride, count as an atom's unless the density has a maximum there.", "The values leave out spin–orbit coupling."], "values": {"mean_charges_e": {"Hf": 1.36, "Ti": 1.27, "Zn": -0.44}, "mean_basin_volumes_Å3": {"Hf": 14.7, "Ti": 11.4, "Zn": 15.8}}, "structure": {"cell": {"a": 5.683, "c": 4.315}, "sites": [["Hf", "1a", 0, 0, 0], ["Ti", "1d", "1/3", "2/3", 0.5], ["Zn", "3j", 0.5022, 0.4978, 0], ["Zn", "3k", 0.8251, 0.1749, 0.5]], "relaxed_in": "r²SCAN", "starting_structure": "a calculated one from the Alexandria database"}, "ground_state": {"method": "r²SCAN", "program": "our DFT code", "energy_above_hull_meV_per_atom": 28, "magnetic_order": "none"}, "run_times": {"this_property": ["Our DFT code, r²SCAN single point with Bader charges (8 atoms, 972 k-points): 41 s on 4 vCPUs (AMD EPYC)."]}}